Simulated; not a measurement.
{"formula": "Sr3ZnIrO6", "space_group": "C2/c", "property": "magnetic ground state among collinear orders", "method": {"name": "r²SCAN", "program": "The DFT code, and the DFT code for spin–orbit coupling, in r²SCAN's locally collinear form", "known_error": "On insulators without a U in our tests, it told rightly whether a magnet has a net moment or is an antiferromagnet in 124 of 135, missed measured ordered moments by 0.4 μB on average, and gave an order to 9 of 22 that really have none."}, "notes": ["The moments are spins alone, and a site's is that within a sphere whose radius is about 0.4 of its atom's shortest bond. That holds only a third to three quarters of a 4d or 5d ion's spin.", "A label such as O2 counts that element's sites, in the structure's order.", "The values with spin–orbit coupling rest on a further run, with no atom moved and the spins started along c. All the others leave it out.", "The ground state's two gaps alone don't show whether spin–orbit coupling has inverted the bands.", "The magnetic orders were compared without spin–orbit coupling, which is strong on Ir, and can change which is lowest."], "caution": "Some of these results are doubtful; see the notes after them.", "structure": {"cell": {"a": 9.487, "b": 9.603, "c": 6.589, "beta": 92.93}, "sites": [["Sr", "4e", 0, 0.1136, 0.25], ["Sr", "8f", 0.1803, 0.4316, 0.3852], ["Zn", "4e", 0, 0.7466, 0.25], ["Ir", "4c", 0.25, 0.25, 0], ["O", "8f", 0.0562, 0.3446, 0.0266], ["O", "8f", 0.1287, 0.0898, 0.9029], ["O", "8f", 0.2342, 0.3196, 0.7149]], "relaxed_in": "r²SCAN", "starting_structure": "a calculated one from the Materials Project"}, "values": {"magnetic_order": "ferromagnetic", "kind_of_order_is_decided_in_this_method": true, "net_moment_μB_per_formula_unit": 1.0, "magnetisation_T": 0.078, "site_moments_μB": {"Ir": 0.46, "O2": 0.07, "O3": 0.08}, "with_spin_orbit": {"sizes_of_spin_moments_μB": {"Ir": 0.22}, "net_spin_moment_μB_per_formula_unit": 0.46}, "without_it_on_the_same_k_points": {"sizes_of_spin_moments_μB": {"Ir": 0.46}, "net_spin_moment_μB_per_formula_unit": 1.0}, "list_of_orders_from_another_structure_or_filling": [{"order": "parallel spins", "energy_meV_per_magnetic_atom": 0}, {"order": "spins opposed in none of the Ir–Ir pairs at 5.62 Å, 2/3 at 5.85 Å and 2/3 at 6.69 Å", "energy_meV_per_magnetic_atom": 7.6}, {"order": "spins opposed in all of the Ir–Ir pairs at 5.62 Å, 1/3 at 5.85 Å and 2/3 at 6.69 Å", "energy_meV_per_magnetic_atom": 21}, {"order": "spins opposed in half of the Ir–Ir pairs at 5.62 Å, 1/6 at 5.85 Å and 1/3 at 6.69 Å", "energy_meV_per_magnetic_atom": 27}]}, "measured": ["The measured magnetic order is antiferromagnetic, non-collinear, with k = (0, 1/2, 1), at 1.5 K, by neutron diffraction, on a powder, for the crystal whose published structure has space group R-3c (McClarty et al., arXiv:1610.00038, 2016).", "The measured ordered moment of its Ir atoms is 0.87 μB, at 1.5 K, by neutron diffraction, on a powder, for the crystal whose published structure has space group R-3c (McClarty et al., arXiv:1610.00038, 2016).", "A real order can be non-collinear, or repeat over a longer distance than any of the few arrangements that are calculated.", "An ordered moment that is measured by neutrons includes the orbital part, and in an antiferromagnet is lowered by zero-point fluctuations of the spins, while a calculated one is the spin within a sphere.", "Measured on Sr3ZnIrO6 (rhombohedral A3BB'O6 chain structure, R-3c): ordered moment 0.87 μB (for Ir, 1.5 K, neutron powder diffraction refinement)."], "ground_state": {"method": "r²SCAN", "program": "The DFT code, and the DFT code for spin–orbit coupling, in r²SCAN's locally collinear form", "energy_above_hull_meV_per_atom": 0}, "notes_on_the_results": {"notes": ["By their coarse meshes of k-points, the list's energies can be several meV off.", "The runs in the list of orders had another structure, spin state or filling of the orbitals than the ground state, so their energies don't measure the coupling of its spins.", "The crystal's relaxation began in space group R-3c with 22 atoms in the primitive cell, and didn't keep that symmetry.", "This is the lowest state found from ten collinear starts. The list's distances and energies, per Ir, are from rougher runs with fewer k-points, on the structure to which parallel spins first relaxed. With the two compared states relaxed and with the full k-points, the best other state lies 7.5 meV per Ir higher. The list leaves out further states, from +28 up.", "Parallel spins gain 59 meV per Ir on leaving the crystal's symmetry, under which the electrons share a degenerate level's orbitals equally. That comes from filling some of those orbitals rather than others, together with the distortion, and mostly from the filling if the atoms hardly move.", "Without a U, the gap in r²SCAN of a compound with moments on an open d shell can be several times too narrow.", "The two runs' gaps are 0.33 eV with the coupling and 0.17 eV without it. The gap with the coupling is given as it stands, so its difference from the ground state's own gap includes the change of PAW data. With the coupling, single spins ended up to 78° from their starting order and axis, so its changes include that.", "With spin–orbit coupling, Ir's spin density can point many ways within each atom, and r²SCAN has no unique form for that. The run with it takes the locally collinear form, which follows the spin's direction at each point. The gap and Ir's spin can depend strongly on that choice, and on the code. The projected form, which is the DFT code's default and takes only the spin along one axis, tends to give narrower gaps, and the multicollinear form wider ones. None is known to be the most accurate.", "The integral of the spin density's size, whatever its direction, is 1.02 μB per formula unit with the coupling and 1.09 without it."]}}